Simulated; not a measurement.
{"material": "amorphous Zn₆₆Ga₃₄ oxide", "family": "amorphous oxide semiconductors", "design": {"base": "Zn", "second": "Ga", "second_percent": 34, "third": null, "third_percent": 0, "fourth": null, "fourth_percent": 0}, "nominal_atomic_percent": {"Ga": 15.67, "O": 53.92, "Zn": 30.41}, "method": "One cell of this glass, which learned potentials quenched from the melt and DFT then relaxed. One cell's values scatter about the glass's. Springs kept the hot anions from pairing. So fast a quench leaves more disorder than a real glass has, and the composition may really crystallise or unmix. VASP then calculated the cells in r²SCAN+rVV10 at one k-point, without spin. A cell counts as relaxed if no force is over 0.15 eV/Å. A learned potential proposes how the ions follow a strain or a field, and directions in which it slides are pinned. That can leave one cell's modulus a fifth too high. The moduli are Voigt's averages, an upper bound. Neighbours are counted within 1.32 times the cation's usual distance to its three nearest anions, and their means are over the cations. The mean bond length averages each kind of bond's median. The formation energy is from the elements' crystals and molecules, whose runs had their own cutoff and k-meshes, with no correction. The electrons' responses are plain r²SCAN's. The spectrum is of independent electrons on a finer mesh, with the empty bands raised by HSE06's shift. Tauc's line is fitted where α is 30,000 to 200,000 per cm, and no gap is given where it ends well below the cells' lowest transitions. The index is at 633 nm, from ε∞ in a finite field, with that spectrum's dispersion.", "check_against_measurements": {"summary": "Against measurements on dense films and bulk glasses of oxides and oxynitrides, this method's mean error, and its root-mean-square error in a change, were: density 1% low and 5% (45 cases); Young's modulus 18% low and 21% (29 cases); index 1% high and 3% (34 cases); dielectric constant κ 3% low and 37% (76 cases); Tauc gap 13% low and 23% (31 cases, and 1 with no value). Over amorphous materials of all sorts, they were 1% high and 2% for 50 bond lengths, and 1% high and 13% for 53 coordination numbers. No formation energy or thermal conductivity was compared.", "properties": {"density": {"bar": "met", "least_change_taken_as_resolved": "12%"}, "Young's modulus": {"bar": "missed, with an error in a change of 21% (23% among films), against a bar of 11% and 64% for predicting no change", "least_change_taken_as_resolved": "26%"}, "refractive index": {"bar": "missed, with an error in a change of 4.1% among films, against a bar of 3.5% and 19% for predicting no change", "least_change_taken_as_resolved": "7%"}, "dielectric constant κ": {"bar": "missed, with an error in a change of 37% (45% among films), against a bar of 15% and 90% for predicting no change", "least_change_taken_as_resolved": "57%"}, "mean bond length": {"bar": "missed, with an error in a change of 2.7% among films, against a bar of 2% and 22% for predicting no change", "least_change_taken_as_resolved": "4%"}, "mean coordination number": {"bar": "missed, with an error in a change of 13% (15% among films), against a bar of 10% and 69% for predicting no change", "least_change_taken_as_resolved": "17%"}}}, "atoms_in_the_cell": {"Ga": 16, "O": 55, "Zn": 31}, "density_g_per_cm3": 5.277, "youngs_modulus_gpa": 82.113, "mean_coordination": 4.234, "mean_bond_length_angstrom": 1.95, "formation_energy_ev_per_atom": -1.707, "bulk_modulus_gpa": 92.065, "shear_modulus_gpa": 30.382, "failures": [], "structure_from_the_learned_potential": {"cubic_cell_side_angstrom": 10.847, "positions_angstrom": {"Ga": [[10.173, 6.344, 10.278], [1.103, 4.271, 4.571], [9.49, 3.35, 10.374], [1.217, 5.347, 1.708], [4.583, 7.786, 10.447], [0.85, 10.025, 5.892], [3.495, 1.788, 9.875], [8.799, 3.95, 4.792], [3.442, 5.274, 5.802], [9.958, 7.693, 7.415], [2.215, 2.547, 1.822], [9.152, 9.921, 9.491], [3.625, 8.634, 7.489], [4.528, 5.639, 8.321], [0.557, 7.177, 4.377], [6.311, 3.121, 0.46]], "O": [[8.934, 9.554, 0.559], [6.191, 8.59, 10.004], [7.255, 7.524, 5.677], [6.173, 4.64, 1.548], [0.008, 7.572, 9.045], [4.521, 0.479, 9.189], [3.989, 6.887, 6.895], [7.554, 3.574, 9.956], [9.491, 6.02, 6.976], [0.312, 5.405, 3.308], [3.006, 5.607, 2.073], [5.843, 2.99, 4.4], [1.692, 5.925, 5.383], [6.679, 1.566, 7.097], [4.62, 3.14, 10.526], [10.505, 3.599, 5.568], [9.645, 2.55, 8.569], [8.632, 8.799, 8.144], [7.165, 1.893, 1.492], [1.827, 8.092, 3.351], [4.059, 1.127, 5.94], [4.559, 4.292, 7.035], [0.829, 9.757, 1.368], [7.927, 5.207, 3.747], [3.226, 8.334, 9.269], [6.422, 6.279, 8.117], [4.626, 5.876, 4.452], [4.633, 8.708, 4.089], [2.478, 1.177, 0.52], [7.871, 3.99, 6.38], [8.958, 2.334, 3.818], [2.679, 5.427, 8.826], [3.963, 2.68, 2.338], [10.539, 4.71, 9.468], [3.896, 8.136, 1.244], [3.152, 0.376, 3.403], [0.106, 8.329, 6.018], [2.122, 2.333, 8.686], [2.581, 9.556, 6.326], [9.84, 7.783, 3.469], [1.511, 3.823, 0.663], [2.667, 3.507, 5.281], [9.492, 4.346, 1.14], [5.311, 9.295, 7.147], [0.929, 2.675, 3.185], [0.177, 10.601, 4.263], [10.021, 1.74, 0.538], [0.803, 0.985, 6.486], [0.728, 6.752, 0.603], [7.007, 7.585, 2.292], [4.974, 5.965, 10.196], [5.674, 10.475, 1.338], [8.406, 6.515, 10.764], [7.745, 0.334, 9.688], [10.823, 10.61, 9.302]], "Zn": [[7.021, 5.529, 9.77], [4.285, 0.729, 1.884], [1.972, 8.189, 1.24], [1.644, 10.128, 3.118], [7.813, 1.912, 8.476], [7.521, 8.184, 0.555], [7.091, 2.111, 3.347], [4.209, 4.808, 0.851], [5.882, 4.763, 3.521], [10.742, 1.616, 4.724], [8.053, 7.342, 3.964], [6.025, 3.178, 6.374], [7.577, 5.882, 6.589], [5.248, 0.402, 7.35], [9.825, 4.198, 7.456], [1.797, 7.035, 9.138], [1.604, 4.058, 9.548], [0.67, 0.388, 0.155], [3.859, 10.255, 4.957], [5.896, 10.543, 10.255], [10.046, 2.862, 2.221], [6.76, 8.288, 7.964], [8.348, 0.635, 0.728], [0.28, 1.344, 8.291], [5.508, 8.868, 2.383], [8.032, 5.49, 1.762], [10.078, 8.925, 2.045], [3.958, 2.272, 4.277], [2.572, 2.058, 6.734], [3.539, 7.095, 3.267], [5.384, 7.568, 5.448]]}}, "structure_relaxed_by_dft": {"cubic_cell_side_angstrom": 10.817, "positions_angstrom": {"Ga": [[10.126, 6.347, 10.256], [1.102, 4.258, 4.562], [9.478, 3.35, 10.344], [1.169, 5.317, 1.696], [4.568, 7.77, 10.427], [0.827, 9.996, 5.856], [3.491, 1.786, 9.826], [8.782, 3.937, 4.8], [3.439, 5.251, 5.798], [9.908, 7.667, 7.382], [2.218, 2.541, 1.81], [9.137, 9.891, 9.459], [3.586, 8.606, 7.472], [4.512, 5.601, 8.32], [0.546, 7.155, 4.374], [6.287, 3.11, 0.459]], "O": [[8.915, 9.532, 0.566], [6.176, 8.565, 9.96], [7.232, 7.515, 5.702], [6.164, 4.634, 1.547], [10.798, 7.581, 9.019], [4.509, 0.462, 9.148], [3.977, 6.856, 6.887], [7.543, 3.564, 9.924], [9.461, 5.995, 6.908], [0.283, 5.394, 3.311], [2.963, 5.567, 2.097], [5.821, 2.972, 4.392], [1.691, 5.91, 5.38], [6.705, 1.512, 7.047], [4.61, 3.149, 10.456], [10.486, 3.584, 5.573], [9.636, 2.542, 8.549], [8.59, 8.789, 8.1], [7.143, 1.882, 1.496], [1.825, 8.08, 3.351], [4.058, 1.126, 5.925], [4.543, 4.246, 7.038], [0.84, 9.738, 1.363], [7.907, 5.201, 3.76], [3.201, 8.33, 9.263], [6.398, 6.242, 8.104], [4.627, 5.859, 4.448], [4.629, 8.687, 4.087], [2.492, 1.161, 0.514], [7.841, 3.948, 6.386], [8.94, 2.323, 3.807], [2.659, 5.426, 8.801], [3.979, 2.694, 2.294], [10.507, 4.721, 9.425], [3.893, 8.099, 1.269], [3.172, 0.403, 3.381], [0.091, 8.3, 5.986], [2.108, 2.323, 8.645], [2.558, 9.529, 6.296], [9.799, 7.753, 3.45], [1.488, 3.799, 0.644], [2.673, 3.491, 5.26], [9.492, 4.378, 1.138], [5.28, 9.25, 7.109], [0.936, 2.674, 3.18], [0.159, 10.563, 4.213], [10.006, 1.747, 0.545], [0.793, 0.984, 6.444], [0.742, 6.741, 0.583], [6.988, 7.544, 2.3], [4.954, 5.943, 10.193], [5.682, 10.437, 1.321], [8.362, 6.519, 10.741], [7.739, 0.351, 9.661], [10.816, 10.567, 9.261]], "Zn": [[6.986, 5.514, 9.771], [4.289, 0.736, 1.837], [1.971, 8.162, 1.255], [1.668, 10.12, 3.101], [7.799, 1.934, 8.443], [7.483, 8.184, 0.564], [7.071, 2.094, 3.348], [4.189, 4.795, 0.877], [5.879, 4.747, 3.52], [10.693, 1.606, 4.704], [8.026, 7.331, 3.986], [5.992, 3.129, 6.37], [7.528, 5.834, 6.57], [5.252, 0.38, 7.318], [9.815, 4.194, 7.451], [1.769, 7.028, 9.155], [1.596, 4.046, 9.504], [0.686, 0.389, 0.139], [3.858, 10.229, 4.944], [5.905, 10.522, 10.203], [10.019, 2.873, 2.217], [6.739, 8.245, 7.915], [8.34, 0.636, 0.736], [0.287, 1.339, 8.257], [5.492, 8.845, 2.385], [8.016, 5.515, 1.777], [10.063, 8.926, 2.059], [3.943, 2.264, 4.244], [2.559, 2.049, 6.699], [3.525, 7.063, 3.273], [5.358, 7.552, 5.459]]}}, "run_times": ["melt and quench on the learned potential PET-MAD-S 1.6 (with VASP's single points, to correct its pressure), 6 runs (102 atoms): 2,185 to 4,618 s each on 16 vCPUs (AMD EPYC, Intel Xeon).", "r²SCAN+rVV10 relaxation in VASP, 6 runs (102 atoms): 871 to 1,186 s each on 16 vCPUs (AMD EPYC, Intel Xeon).", "r²SCAN response to a field in VASP, 4 runs (102 atoms): 1,265 to 4,099 s each on 16 vCPUs (AMD EPYC, Intel Xeon).", "r²SCAN+rVV10 force constants in VASP, 4 runs (102 atoms): 1,120 to 1,651 s each on 16 vCPUs (AMD EPYC, Intel Xeon).", "r²SCAN+rVV10 elastic constants in VASP, 6 runs (102 atoms): 2,053 to 3,114 s each on 16 vCPUs (AMD EPYC, Intel Xeon).", "HSE06 levels in VASP, 4 runs (102 atoms): 261 to 284 s each on 16 vCPUs (AMD EPYC, Intel Xeon).", "r²SCAN optical spectrum in VASP, 4 runs (102 atoms): 2,298 to 3,134 s each on 16 vCPUs (AMD EPYC, Intel Xeon)."]}